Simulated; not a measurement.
{"formula": "EuAgW2O8", "space_group": "C2/m", "property": "orbital make-up of the electronic states", "method": {"name": "r²SCAN, with Löwdin's projections of the states", "program": "our DFT code", "known_error": "In our tests on 61 crystals, our DFT code and VASP agreed within 0.05 eV on a centre and 1 point on a share nine times in ten, but another choice of orbitals often changes a share by 10 to 60% of itself, and typically moves a centre by 0.1 eV, or by 0.3 for an early metal's d and 0.7 for a metal's p."}, "notes": ["Our DFT code projects the states on free atoms' orbitals, made orthogonal by Löwdin's method, and our own script averages over energy, so counts and shares are approximate.", "A shell's centre is the mean energy of the middle 80% of its filled states, over all its element's atoms, and its marks are the means around their 10% and 90% points. Its count includes its share of the bonds, so a formally empty shell has one too.", "What a shell has below the lowest energy that is counted, as in the 2s bands of N, O and F, is left out, so its count can be short.", "Energies are from the valence-band top, and states are counted down to −12 eV. A shell may have gaps between its marks, so its centre is a mean and needn't be a level. Weight in a distant band can pull a mark far out, and the centre too.", "The shares of the highest filled and the lowest empty state are means over any states that are degenerate with them. Those within 0.3 eV can differ, since a flatter band nearby can outweigh that state.", "The rest of the states lies in shells that aren't named, such as most elements' outer s, or in no orbital, as between the atoms. Most metals' empty p shells aren't projected on, so their neighbours' counts and shares take in part of that weight.", "The d shell of Eu is wide enough to take in part of the neighbours' states, so its weight in the filled states can be too high.", "These states are calculated without spin–orbit coupling, which would split Eu 4f and W 5d.", "The remaining notes are on the crystal's structure and ground state.", "r²SCAN puts Eu's filled 4f levels too high, which narrows the gap of a compound of divalent Eu or closes it, and its volume can be 5% too small. It also binds trivalent Eu too weakly, by about 0.6 eV for each Eu atom beyond its usual error, in our test against measurement.", "Beside the open 4f shell of trivalent Ce, Eu or Yb, the gap in r²SCAN usually opens at the 4f levels, and was 4 to 8 times too narrow in our tests on five oxides.", "r²SCAN can choose the wrong magnetic order, or give one to a crystal that really has none."], "caution": "The crystal's structure or ground state is in some doubt; see the notes after the results.", "values": {"filled_shells": {"Ag 4d": {"electrons_per_atom": 9.9, "centre_eV": -1.14, "lower_mark_eV": -2.7, "upper_mark_eV": -0.4}, "Eu 5d": {"electrons_per_atom": 1.1, "centre_eV": -3.73, "lower_mark_eV": -5.6, "upper_mark_eV": -1.5}, "Eu 4f": {"electrons_per_atom": 6.2, "centre_eV": -1.19, "lower_mark_eV": -2.1, "upper_mark_eV": -0.6}, "W 5d": {"electrons_per_atom": 3.1, "centre_eV": -4.56, "lower_mark_eV": -5.8, "upper_mark_eV": -2.6}, "O 2p": {"electrons_per_atom": 4.8, "centre_eV": -2.87, "lower_mark_eV": -5.3, "upper_mark_eV": -0.9}}, "shares_within_0.3_eV_of_the_valence_band_top_percent": {"Ag 4d": 50, "O 2p": 43, "Eu 4f": 2, "W 5d": 1, "the rest": 3}, "shares_within_0.3_eV_of_the_conduction_band_bottom_percent": {"Eu 4f": 85, "O 2p": 10, "Ag 4d": 1, "W 5d": 1, "the rest": 1}, "shares_of_the_highest_filled_state_percent": {"O 2p": 49, "Ag 4d": 46, "Eu 4f": 1, "the rest": 3}, "shares_of_the_lowest_empty_state_percent": {"Eu 4f": 89, "O 2p": 6, "Ag 4d": 3, "W 5d": 1, "the rest": 1}, "other_spins_edge_below_the_valence_band_top_eV": 0.04, "other_spins_edge_above_the_conduction_band_bottom_eV": 3.0, "top_and_bottom_have_opposite_spins": false}, "structure": {"cell": {"a": 10.026, "b": 10.796, "c": 7.297, "beta": 127.41}, "sites": [["Ag", "4i", 0.1884, 0, 0.5127], ["Eu", "4g", 0, 0.1925, 0], ["W", "4h", 0, 0.3326, 0.5], ["W", "4i", 0.2954, 0, 0.0331], ["O", "4i", 0.0636, 0, 0.8697], ["O", "4i", 0.4783, 0, 0.6617], ["O", "8j", 0.0507, 0.2326, 0.3588], ["O", "8j", 0.1721, 0.372, 0.0882], ["O", "8j", 0.2215, 0.3759, 0.7516]], "relaxed_in": "r²SCAN", "starting_structure": "a calculated one from the Materials Project"}, "ground_state": {"method": "r²SCAN", "program": "our DFT code", "energy_above_hull_meV_per_atom": 0, "magnetic_order": "ferromagnetic", "kind_of_order_is_decided_in_this_method": false}, "notes_on_the_results": {"notes": ["The remaining notes are on the crystal's structure and ground state.", "Its Eu has a moment of about 6 μB, which marks it as trivalent, or nearly so. The real trivalent ion has no moment in its ground state, since its orbital moment, which is left out here, cancels its spin. r²SCAN also puts its one empty majority-spin 4f level at or just above the Fermi level, which closes any real gap or makes it far too narrow.", "The magnetic order is undecided, since the lowest states are too close to rank with confidence.", "The gap depends on the order: in r²SCAN and on the same k-points, another state, with opposed spins and no net moment, has a gap that is 0.06 eV wider."]}, "run_times": {"this_property": ["Our DFT code, r²SCAN single point with density of states (24 atoms, 5×5×5 k-mesh, 810-point k-mesh for the density of states, spin-polarised): 4.8 min on 16 vCPUs (Intel Xeon)."]}}